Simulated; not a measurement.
{"formula": "Sr2Bi2O2Te3", "space_group": "C2/m", "property": "vacancy", "of": {"defect": "Sr vacancy", "ends_as": "Bi on Sr's site beside a vacancy of Bi", "charge": 0}, "method": {"name": "r²SCAN+rVV10 supercell, relaxed in a fixed cell", "program": "dft", "known_error": "In 25 pure metals the vacancy's energy was 0.3 eV from the measured one on average and up to 1.1 eV off, and five vacancies other than O's in compounds with a gap were 0.2 to 1.1 eV too low; no alloy or metallic compound was checked, and of magnetic compounds only two oxides, whose O vacancies were 0.3 and 0.9 eV too high."}, "notes": ["It is in a supercell of 72 atoms that repeats every 12.9 Å.", "In the compound the chemical potential of Sr is at most its element's, and wherever it is lower, the vacancy costs less by as much.", "Only the neutral defect was calculated, though in a crystal with a gap a charged one may cost less.", "The values leave out spin–orbit coupling.", "The remaining notes are on the crystal's structure and ground state.", "Without spin–orbit coupling, the gap in r²SCAN+rVV10 of a compound of Pb, Bi or Po can be far wider than the real one, as it is in PbTe and Bi₂Te₃.", "With spin–orbit coupling a gap in r²SCAN+rVV10 is usually too narrow, so it needn't be nearer the real one than the gap without."], "caution": "Some of these results are doubtful; see the notes after them.", "structure": {"cell": {"a": 14.221, "b": 4.276, "c": 9.644, "beta": 121.12}, "sites": [["Sr", "4i", 0.1212, 0, 0.4098], ["Bi", "4i", 0.3101, 0, 0.8599], ["O", "4i", 0.3119, 0, 0.6419], ["Te", "2a", 0, 0, 0], ["Te", "4i", 0.3726, 0, 0.2793]], "relaxed_in": "r²SCAN+rVV10", "starting_structure": "a calculated one, made by putting other elements into a structure from the Materials Project or the Crystallography Open Database and relaxing it with the learned potential PET-OMat"}, "values": {"formation_energy_with_its_atom_put_in_its_element_eV": 5.9, "the_same_with_no_atom_moved_eV": 7.25, "element_as": "fcc Sr (space group Fm-3m, ferromagnetic in r²SCAN+rVV10, unlike the real metal; the moments lower that metal by about 8 meV per Sr atom)", "change_of_net_moment_muB": 0.0}, "ground_state": {"method": "r²SCAN+rVV10", "program": "dft", "energy_above_hull_meV_per_atom": 0, "magnetic_order": "none"}, "notes_on_the_results": {"notes": ["Relaxing moves the nearest atoms: 3 O by 0.07 Å inwards on average. One Bi atom moves into the empty site and leaves its own, so the defect is an antisite beside a vacancy of Bi. The distances that shorten by 0.4 Å or more, to under 3.6 Å, are 2 Bi–O from 4.72 to 2.41 Å.", "The crystal's gap in r²SCAN+rVV10 is 1.05 eV, and the vacancy leaves 2.0 holes in the valence band or near it. Electrons or holes crowd the band of so small a cell, and an estimate of that, 0.19 eV, has been taken off the energy. Even so, the vacancy's energy can lie 0.5 eV from a lone one's.", "Many real oxides, nitrides and halides trap a hole on one or two anions beside a cation's vacancy, and a functional without exact exchange tends to spread it. So such a vacancy's empty levels may lie much deeper in the gap, and nothing here shows that it is a shallow acceptor.", "A learned potential (PET-OMat) gave DFT its first guess, and found no other low minimum by pushing the atoms around this vacancy. A further starting structure for DFT had a new bond between two of the vacancy's anions. That gave no clearly lower form. The potential also relaxed nearby atoms of other elements into the empty site. Only its lowest result was a further starting structure for DFT, with one Bi moved in from 3.7 Å away. That led to the lowest form. A form with the site still empty could persist behind a barrier, which wasn't calculated. Such a search can miss a still lower form. Also relaxed: the same site from its first guess, 0.53 eV higher (its largest move is O's 0.30 Å); the same site from a starting structure with bonded anions, 3.38 eV higher (its largest move is O's 1.45 Å and its shortest new contact is O–O at 1.47 Å). Part of that comparison is only on the relaxation's coarser k-points."]}, "run_times": {"this_property": ["The learned potential PET-OMat, relaxations of a supercell with a vacancy (71 atoms, 1 defect position): 31 s on 16 vCPUs (Intel Xeon).", "r²SCAN+rVV10 relaxation in a fixed cell, 2 runs (71 atoms, 4 k-points): 28 s (4 steps) and 51 s (10 steps) on 16 vCPUs (AMD EPYC).", "r²SCAN+rVV10 single point, 6 runs (71 atoms): from 25 s (4 k-points) to 69 s (4 k-points, spin-polarised) on 16 vCPUs, summing to 4.6 min.", "r²SCAN+rVV10 single point, 2 runs (9 atoms): 15 s (32 k-points) and 32 s (96 k-points) on 4 vCPUs (Intel Xeon).", "r²SCAN+rVV10 relaxation in a fixed cell, 2 runs (4 k-points): 2.5 min (72 atoms, 5 steps) and 6.9 min (71 atoms, 6 steps) on 4 vCPUs (Intel Xeon).", "r²SCAN+rVV10 single point, 2 runs (71 atoms, 4 k-points, spin-polarised): 3.0 to 11 min each on 16 vCPUs (Intel Xeon).", "r²SCAN+rVV10 single point, 3 runs (71 atoms): from 2.8 min (12 k-points) to 5.0 min (4 k-points, spin-polarised) on 4 vCPUs (Intel Xeon), summing to 11 min.", "Together these used 6.8 vCPU-hours.", "Its runs, timed or not, include those on the perfect crystal, but not any shared ones behind its element's energy.", "Besides those, the learned potential PET-OMat, relaxations with an atom of another element moved into the empty site: 14 min on 16 vCPUs (AMD EPYC), for 64 vacancies at once."]}}